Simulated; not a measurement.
{"formula": "Fe2GeO5", "space_group": "P-1", "property": "dielectric response", "method": {"name": "r²SCAN+U (U = 2.5 eV on Fe) finite displacements for the vibrations and the Born charges, by forces and Berry phases, and HSE06 perturbation theory for the electronic permittivity, at 0 K, in its magnetic order", "program": "dft", "known_error": "In our tests of this method on magnetic insulators in which HSE06 gave a value, most of them with a U, the electronic permittivity was typically 5% from the measured one (12 crystals, whose mean errors reached 10%), and the static one typically 7% (15, many measured at room temperature, whose mean errors reached 21%)."}, "notes": ["Perturbation theory here doesn't take r²SCAN with spin, so the electronic permittivity is HSE06's, on the same structure.", "The indices and the reflectance, at normal incidence, hold well below the gap and above the vibrations, and the polarisability is by Clausius and Mossotti's relation. A single permittivity is a mean over directions, and the single index and the reflectance follow from the mean electronic permittivity. The principal indices are listed lowest first, and the birefringence is their spread.", "Tensors have x along a and y in the plane of a and b, and a Born tensor is that of the atom at its site's listed position, with a row for each direction of the field. An element's sites are numbered in the structure's order.", "The listed frequencies are harmonic, at Γ and transverse, with each degenerate set given once. Stability away from Γ wasn't calculated.", "The remaining notes are on the crystal's structure and ground state.", "In our tests on oxides, the gap in r²SCAN with a U missed measured ones by 0.5 eV on average, and was about as often too wide as too narrow.", "r²SCAN+U can choose the wrong magnetic order, or give one to a crystal that really has none."], "caution": "The crystal's structure or ground state is in some doubt; see the notes after the results.", "structure": {"cell": {"a": 5.939, "b": 7.556, "c": 8.384, "alpha": 74.11, "beta": 90.43, "gamma": 78.92}, "sites": [["Fe", "2i", 0.0402, 0.3327, 0.2962], ["Fe", "2i", 0.1348, 0.905, 0.3827], ["Fe", "2i", 0.3308, 0.1131, 0.0795], ["Fe", "2i", 0.4503, 0.7049, 0.6984], ["Ge", "2i", 0.2101, 0.7035, 0.0626], ["Ge", "2i", 0.3163, 0.2889, 0.6662], ["O", "2i", 0.0337, 0.2948, 0.0566], ["O", "2i", 0.0706, 0.2827, 0.5522], ["O", "2i", 0.1378, 0.8775, 0.6301], ["O", "2i", 0.1632, 0.8949, 0.1497], ["O", "2i", 0.2614, 0.4982, 0.7281], ["O", "2i", 0.2591, 0.5014, 0.235], ["O", "2i", 0.3168, 0.1251, 0.3139], ["O", "2i", 0.3733, 0.1047, 0.8519], ["O", "2i", 0.4419, 0.7148, 0.9345], ["O", "2i", 0.4465, 0.7281, 0.4558]], "relaxed_in": "r²SCAN+U (U = 2.5 eV on Fe)", "starting_structure": "a calculated one from the Materials Cloud three-dimensional crystals database, as copied in the data set Massive Atomic Diversity"}, "values": {"static_permittivity": 14.2, "electronic_permittivity": 4.49, "ionic_permittivity": 9.74, "refractive_index": 2.12, "principal_refractive_indices": [2.073, 2.103, 2.177], "birefringence": 0.105, "reflectance_below_the_gap": 0.129, "electronic_polarisability_Å3_per_formula_unit": 11.4, "static_permittivity_tensor": [[16.5, 0.1, -1.0], [0.1, 12.5, 0.2], [-1.0, 0.2, 13.7]], "electronic_permittivity_tensor": [[4.63, -0.05, -0.14], [-0.05, 4.32, 0.07], [-0.14, 0.07, 4.51]], "born_charges_e": [{"site": "Fe1", "mean": 3.58, "tensor": [[3.94, -0.07, -0.12], [-0.21, 3.27, 0.03], [-0.76, 0.04, 3.53]]}, {"site": "Fe2", "mean": 3.69, "tensor": [[3.85, -0.1, -0.66], [-0.09, 3.41, -0.04], [-0.61, -0.1, 3.8]]}, {"site": "Fe3", "mean": 3.63, "tensor": [[3.79, -0.24, -0.52], [-0.16, 3.4, 0.26], [-0.34, 0.36, 3.69]]}, {"site": "Fe4", "mean": 3.81, "tensor": [[4.53, 0.07, 0.24], [0.17, 3.09, 0.17], [0.77, 0.17, 3.81]]}, {"site": "Ge1", "mean": 3.93, "tensor": [[3.65, 0.29, 0.07], [0.03, 4.03, -0.68], [0.01, 0.28, 4.13]]}, {"site": "Ge2", "mean": 3.93, "tensor": [[3.64, -0.23, 0.18], [-0.03, 4.19, 0.73], [0.09, -0.27, 3.95]]}, {"site": "O1", "mean": -2.14, "tensor": [[-2.49, 0.37, -0.63], [0.4, -1.63, -0.12], [-0.59, -0.3, -2.29]]}, {"site": "O2", "mean": -2.18, "tensor": [[-2.5, -0.68, -0.3], [-0.77, -1.69, -0.3], [-0.25, -0.08, -2.36]]}, {"site": "O3", "mean": -2.33, "tensor": [[-2.73, 0.53, 0.1], [0.45, -2.09, 0.19], [0.09, 0.24, -2.18]]}, {"site": "O4", "mean": -2.23, "tensor": [[-1.57, -0.41, 0.31], [-0.34, -2.64, -0.63], [0.27, -0.72, -2.49]]}, {"site": "O5", "mean": -2.34, "tensor": [[-2.36, 0.1, -0.03], [0.14, -3.4, -0.22], [0, 0.02, -1.25]]}, {"site": "O6", "mean": -2.32, "tensor": [[-2.34, -0.08, 0.04], [-0.09, -2.63, 1.14], [0.06, 0.86, -1.99]]}, {"site": "O7", "mean": -2.36, "tensor": [[-2.78, -0.39, 0.34], [-0.32, -2.23, -0.15], [0.36, -0.17, -2.06]]}, {"site": "O8", "mean": -2.25, "tensor": [[-1.6, 0.49, 0.01], [0.47, -1.92, 0.17], [0.06, 0.22, -3.22]]}, {"site": "O9", "mean": -2.2, "tensor": [[-2.52, -0.37, 0.64], [-0.38, -1.56, -0.19], [0.57, -0.4, -2.53]]}, {"site": "O10", "mean": -2.22, "tensor": [[-2.52, 0.7, 0.34], [0.73, -1.59, -0.36], [0.26, -0.18, -2.55]]}], "infrared_active_frequencies_cm-1": [128, 134, 153, 162, 167, 188, 192, 199, 218, 234, 238, 256, 260, 265, 286, 290, 297, 309, 328, 337, 346, 350, 359, 366, 385, 395, 407, 417, 428, 444, 450, 469, 479, 490, 525, 534, 552, 704, 712, 724, 742, 758, 787, 791, 809], "permittivity_that_each_adds": [0.26, 0.06, 0.09, 0.02, 0.16, 0.27, 0.14, 0.33, 0.09, 0.13, 0.09, 0.34, 0.1, 0.32, 0.03, 1.08, 0.76, 0.75, 0.14, 0.08, 0.62, 0.28, 0.24, 0.05, 0.26, 0.1, 0.31, 0.6, 0.33, 0.32, 0.1, 0.28, 0.02, 0.14, 0.06, 0.11, 0.04, 0.04, 0.11, 0.21, 0.02, 0.18, 0.05, 0.02, 0.02], "other_optical_frequencies_cm-1": [102, 109, 126, 134, 140, 156, 165, 173, 180, 196, 212, 224, 226, 231, 247, 251, 266, 284, 303, 308, 327, 330, 345, 355, 358, 371, 396, 409, 419, 426, 434, 441, 447, 467, 470, 486, 504, 525, 546, 563, 707, 721, 726, 732, 741, 775, 800, 812], "highest_polar_longitudinal_frequency_cm-1": 851}, "ground_state": {"method": "r²SCAN+U", "program": "dft", "energy_above_hull_meV_per_atom": 28, "magnetic_order": "ferrimagnetic"}, "notes_on_the_results": {"notes": ["Of the 9.74 that the ions add to the mean permittivity, 1.08 comes from the vibration at 290 cm⁻¹ (kinetic energy 58% O and 33% Fe). The lowest vibration that adds 0.1 or more is at 128 cm⁻¹ (83% Fe and 11% O), and adds 0.26. The polar vibrations' mean frequency, weighted by what each adds and taken over inverse squares, is 282 cm⁻¹.", "The lowest optical vibration's kinetic energy is 44% Fe, 33% Ge and 24% O, and the highest one's 98% O.", "The structure's symmetry forbids piezoelectricity.", "For comparison, the crystal was relaxed again and calculated wholly in PBEsol, with a U of 3.5 eV on Fe. Its volume there is 0.1% larger. Its gap on the k-mesh is then 1.37 eV. That gives a mean electronic permittivity of 5.89 and a static one of 17.2, with the lowest vibration at 95 cm⁻¹. That relaxation, and any run in PBEsol with phonons or Berry phases, count in this record's times, but not in its values.", "The remaining notes are on the crystal's structure and ground state.", "Its opposed Fe moments are equal, as in an antiferromagnet, and it counts as ferrimagnetic only because no symmetry relates their sites.", "In rougher runs, whose k-points may differ, another magnetic order lies only 2.0 meV per Fe above the one that is given, and has a gap in r²SCAN+U that is about 0.3 eV wider."]}, "run_times": {"this_property": ["r²SCAN+U finite-difference Γ-point phonons with their ground state (32 atoms, 45 k-points, spin-polarised): 37 min on 16 vCPUs (AMD EPYC).", "r²SCAN+U single point with Berry-phase polarisation, 97 runs (32 atoms, 80 k-points, spin-polarised): 27 s to 1.8 min each on 16 vCPUs, summing to 94 min.", "HSE06 single point (32 atoms, 12 k-points, spin-polarised): 44 s on 16 vCPUs (AMD EPYC).", "HSE06 DFPT permittivity and Born charges with their ground state (32 atoms, 12 k-points, spin-polarised): 18 min on 32 vCPUs (Intel Xeon).", "PBEsol+U single point, 2 runs (32 atoms, spin-polarised): 12 s (36 k-points) and 34 s (120 k-points) on 16 vCPUs (AMD EPYC).", "PBEsol+U relaxation (32 atoms, 36 k-points, spin-polarised, 5 steps): 21 s on 16 vCPUs (AMD EPYC).", "PBEsol+U single point with band energies, 2 runs (32 atoms, 120 k-points, spin-polarised): 47 s (bands at 38 k-points) and 59 s (bands at 114 k-points) on 16 vCPUs (Intel Xeon).", "PBEsol+U DFPT Γ-point phonons, permittivity and Born charges with their ground state (32 atoms, 45 k-points, further k-points of its own for the field's response, spin-polarised): 7.2 min on 16 vCPUs (AMD EPYC).", "Together these used 48 vCPU-hours."]}}